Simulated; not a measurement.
{"formula": "Ca7CuPt2O12", "space_group": "C2", "property": "vacancy", "of": {"defect": "O vacancy", "site": ["O", "4c", 0.2131, 0.8038, 0.456], "charge": 0}, "method": {"name": "r²SCAN supercell, relaxed in a fixed cell", "program": "dft", "known_error": "In 25 pure metals the vacancy's energy was 0.3 eV from the measured one on average and up to 1.1 eV off, and O's in twelve oxides 0.8 eV and up to 1.9; no alloy or metallic compound was checked, and of magnetic compounds only two oxides, whose O vacancies were 0.3 and 0.9 eV too high."}, "notes": ["It is in a ferromagnetic supercell of 88 atoms that repeats every 11.1 Å.", "In the compound the chemical potential of O is at most its element's, and wherever it is lower, the vacancy costs less by as much.", "Only the neutral defect was calculated, though in a crystal with a gap a charged one may cost less.", "An element's sites are numbered in the order in which the structure lists them.", "The values leave out spin–orbit coupling.", "The remaining notes are on the crystal's structure and ground state.", "r²SCAN binds monovalent Cu in oxides too weakly against divalent Cu and the metal, by about 0.1 eV for each Cu atom in our test against measurement. So it makes Cu₂O unstable against CuO and Cu, though the real one is stable.", "r²SCAN can choose the wrong magnetic order, or give one to a crystal that really has none."], "caution": "The crystal's structure or ground state is in some doubt; see the notes after the results.", "structure": {"cell": {"a": 9.145, "b": 9.311, "c": 6.487, "beta": 91.1}, "sites": [["Ca", "2a", 0, 0, 0], ["Ca", "2a", 0, 0.3582, 0], ["Ca", "2b", 0, 0.2104, 0.5], ["Ca", "4c", 0.1808, 0.6836, 0.1341], ["Ca", "4c", 0.1867, 0.5415, 0.6322], ["Cu", "2b", 0, 0.8036, 0.5], ["Pt", "4c", 0.246, 0.8693, 0.75], ["O", "4c", 0.0641, 0.4741, 0.3034], ["O", "4c", 0.0557, 0.7645, 0.793], ["O", "4c", 0.1359, 0.0518, 0.6868], ["O", "4c", 0.1372, 0.1878, 0.1822], ["O", "4c", 0.2131, 0.8038, 0.456], ["O", "4c", 0.2375, 0.4274, 0.9505]], "relaxed_in": "r²SCAN", "starting_structure": "a measured one from the Crystallography Open Database"}, "values": {"formation_energy_with_its_atom_put_in_its_element_eV": 2.92, "the_same_with_no_atom_moved_eV": 3.72, "element_as": "O₂ molecules", "change_of_net_moment_muB": 0.0}, "ground_state": {"method": "r²SCAN", "program": "dft", "energy_above_hull_meV_per_atom": 15, "magnetic_order": "ferromagnetic", "kind_of_order_is_decided_in_this_method": false}, "notes_on_the_results": {"notes": ["Of the sites that DFT relaxed, the cheapest is O5.", "Relaxing moves the nearest atoms: 1 Cu by 0.03 Å outwards; 1 Pt by 0.23 Å inwards.", "The crystal's gap in r²SCAN is 1.29 eV, and the vacancy leaves no level deep in it, and no free electrons or holes. Its empty levels lie down to about 0.2 eV under the conduction band, and its filled levels lie up to about 0.2 eV above the valence band, so any electrons that it frees lie there or lower.", "A learned potential (PET-OMat) gave DFT its first guesses, and found no other low minimum by pushing the atoms around this vacancy. Also relaxed: O2, 0.05 eV higher (its largest move is Pt's 0.25 Å); O3, 0.12 eV higher (its largest move is Pt's 0.29 Å); O1, 0.33 eV higher (its largest move is O's 0.25 Å); O6, 0.38 eV higher; O4, 0.52 eV higher.", "The remaining notes are on the crystal's structure and ground state.", "The magnetic order is undecided, since the lowest states are too close to rank with confidence.", "The gap depends on the order: in r²SCAN and on the same k-points, another state, with opposed spins and no net moment, has a gap that is 0.10 eV wider.", "Without a U, the gap in r²SCAN of a compound with moments on an open d shell can be several times too narrow."]}, "run_times": {"this_property": ["The learned potential PET-OMat, relaxations of a supercell with a vacancy (87 atoms, 6 defect positions): 71 s on 16 vCPUs (Intel Xeon).", "r²SCAN relaxation in a fixed cell, 7 runs (4 k-points, spin-polarised): from 60 s (87 atoms, 7 steps) to 2.0 min (88 atoms, 5 steps) on 16 vCPUs (Intel Xeon), summing to 9.5 min.", "r²SCAN single point, 10 runs (spin-polarised): from 17 s (22 atoms, 64 k-points) to 2.9 min (87 atoms, 16 k-points) on 16 vCPUs (Intel Xeon), summing to 14 min.", "r²SCAN single point (22 atoms, 16 k-points, spin-polarised): 25 s on 4 vCPUs (Intel Xeon).", "Together these used 6.5 vCPU-hours.", "Its runs, timed or not, include those on the perfect crystal, but not any shared ones behind its element's energy."]}}